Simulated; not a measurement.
{"formula": "Rb3ScNp2Te6", "space_group": "C2/m", "property": "relaxed structure and formation energy", "method": {"name": "r²SCAN+rVV10", "program": "dft", "known_error": "On compounds of Pa to Cm in our tests, with or without rVV10, it missed over 50 measured formation enthalpies by 0.07 to 0.08 eV per atom and 147 volumes by 2.2% on average."}, "notes": ["A learned potential took the relaxation's first steps, and DFT finished it. No distortion of lower symmetry was looked for, except any that an order of spins or orbitals brings, so the crystal may be unstable against one.", "The hull is built from a list of measured and predicted phases of these elements, in the same method. Most of those were relaxed by a learned potential and then loosely by DFT, which in a few left the potential's cell as it was.", "In our tests the cohesive energies of 22 transition metals missed by 0.4 eV per atom on average, and a compound carries its elements' errors in proportion.", "In our tests the cohesive energies of Th to Cm missed by up to 1 eV per atom.", "A label such as Rb1 counts that element's sites, in the structure's order.", "The formation energy is relative to bcc Rb, hcp Sc (ferromagnetic in r²SCAN+rVV10, unlike the real metal; the moments lower that metal by about 40 meV per Sc atom), α-Np and trigonal Te.", "Our list of phases has no other structure of this formula, so none was compared.", "A partly filled 5f shell has several states in r²SCAN, and a calculation can end in one that is up to 0.1 eV per atom above the lowest, with another gap and another ranking of the magnetic orders.", "The moments on neptunium are the spins alone, without the orbital moment, which opposes the spin and is usually as large or larger. The real moments on neptunium, and their order, may be quite different, or they may vanish.", "Neptunium has no stable isotope, so this crystal is radioactive.", "With moments on an open 5f shell, the gap in r²SCAN+rVV10 was typically one to two thirds of HSE06's in our tests, both without spin–orbit coupling, which may narrow them.", "r²SCAN+rVV10 can choose the wrong magnetic order, or give one to a crystal that really has none."], "caution": "Some of these results are doubtful; see the notes after them.", "values": {"formation_energy_eV_per_atom": -1.435, "energy_above_hull_meV_per_atom": 11, "cohesive_energy_eV_per_atom": 4.06, "band_gap_eV": 0.71, "gap_is_direct": false, "least_direct_gap_eV": 1.0, "density_g_per_cm3": 5.75, "volume_Å3_per_atom": 37.09, "magnetic_order": "ferromagnetic", "kind_of_order_is_decided_in_this_method": false, "net_moment_μB_per_formula_unit": 8.0, "dimensions_of_bonding": 3, "is_polar": false, "nearest_neighbours_Å": {"Sc–Te": 2.99, "Np–Te": 3.16, "Rb–Te": 3.58}, "neighbours": {"Rb1": "6 Te (4 at 3.58 and 2 at 3.71 Å) [RbTe₆ octahedron, angles 74 to 106°]", "Rb2": "6 Te (2 at 3.59, 2 at 3.61 and 2 at 3.68 Å) [RbTe₆ octahedron, angles 73 to 105°]", "Sc": "6 Te (4 at 2.99 and 2 at 3.01 Å) [ScTe₆ octahedron]", "Np": "6 Te (4 at 3.16 and 2 at 3.17 Å) [NpTe₆ octahedron, angles 82 to 94°]", "Te1": "1 Sc at 3.01 Å, 2 Np at 3.16 Å and 3 Rb (2 at 3.61 and 1 at 3.71 Å)", "Te2": "1 Sc at 2.99 Å, 2 Np at 3.16 and 3.17 Å and 3 Rb (1 at 3.58, 1 at 3.59 and 1 at 3.68 Å)"}, "lowest_mixture_of_other_formulas": [{"formula": "RbNpTe2", "space_group": "R-3m", "share_of_atoms": 0.667, "formation_energy_eV_per_atom": -1.432, "structure_is_from": "Alexandria"}, {"formula": "RbScTe2", "space_group": "R-3m", "share_of_atoms": 0.333, "formation_energy_eV_per_atom": -1.474, "structure_is_by_analogy": true}], "energy_above_that_mixture_meV_per_atom": 11}, "structure": {"cell": {"a": 7.803, "b": 13.556, "c": 8.818, "beta": 107.35}, "sites": [["Rb", "2a", 0, 0, 0], ["Rb", "4g", 0, 0.3279, 0], ["Sc", "2d", 0, 0.5, 0.5], ["Np", "4h", 0, 0.1656, 0.5], ["Te", "4i", 0.2512, 0, 0.7028], ["Te", "8j", 0.2245, 0.3419, 0.7003]], "relaxed_in": "r²SCAN+rVV10", "before_relaxation": {"source": "a calculated one from the Alexandria database", "space_group": "C2/m", "cell": {"a": 7.822, "b": 13.549, "c": 8.914, "beta": 107.05}, "sites": [["Rb", "2a", 0, 0, 0], ["Rb", "4g", 0, 0.3304, 0], ["Sc", "2d", 0, 0.5, 0.5], ["Np", "4h", 0, 0.1664, 0.5], ["Te", "4i", 0.246, 0, 0.6972], ["Te", "8j", 0.2254, 0.34, 0.6963]]}}, "notes_on_the_results": {"notes": ["Through its 6 Te, Sc shares edges with 6 Np. Through its 6 Te, Np shares edges with 3 Sc and 3 Np. That count leaves out Rb.", "The magnetic order is undecided, since the states that were compared may fill their orbitals differently.", "The gap depends on the magnetic order: on the k-points of the final runs in r²SCAN+rVV10, an order with opposed spins at +2.3 meV per Np has a gap about 0.3 eV wider than the given order's.", "The band gap is indirect, from Γ to the zone-boundary point k = (0, 1, 0). Both edges of the gap belong to the majority spin. The least direct gap within one spin lies at the zone-boundary point k = (0, 1, 0). Spin–orbit coupling, which is left out, splits the 5f bands of neptunium, and may change the band gap markedly. Here k is in the reciprocal axes of the conventional cell.", "Its bands and formation energy have no values with spin–orbit coupling, since the further runs for that didn't find the crystal's gap again, even without the coupling. In r²SCAN+rVV10 their gaps are 0.09 eV with it and 0.57 eV without it, on their own k-mesh."]}, "run_times": {"relaxation_and_ground_state": ["The learned potential PET-OMat, first guess at the structure, which DFT may not use (12 atoms): 6 s on 4 vCPUs (AMD EPYC).", "r²SCAN+rVV10 single point (12 atoms, 3×3×3 k-mesh, spin-polarised): 99 s on 4 vCPUs (Intel Xeon).", "r²SCAN+rVV10 single point, 17 runs (spin-polarised): from 26 s (12 atoms, 45 k-points, light settings) to 6.8 min (24 atoms, 54 k-points) on 16 vCPUs, summing to 26 min.", "r²SCAN+rVV10 single point (24 atoms, 60 k-points, spin-polarised): 14 min on 32 vCPUs (Intel Xeon).", "r²SCAN+rVV10 relaxation, with its SCF unconverged, 3 runs (12 atoms, spin-polarised): from 4.9 min (45 k-points, 5 steps) to 7.6 min (100 k-points, 3 steps) on 16 vCPUs, summing to 18 min.", "r²SCAN+rVV10 relaxation, 6 runs (spin-polarised): from 3.9 min (24 atoms, 12 k-points, 7 steps) to 21 min (12 atoms, 45 k-points, 10 steps) on 16 vCPUs, summing to 65 min.", "r²SCAN+rVV10 relaxation, 5 runs (spin-polarised): from 7.7 min (24 atoms, 54 k-points, 2 steps) to 47 min (24 atoms, 60 k-points, 2 steps) on 32 vCPUs, summing to 1.7 h.", "r²SCAN+rVV10 single point with band energies, 5 runs (12 atoms, spin-polarised): from 44 s (30 k-points, bands at 13 k-points) to 17 min (144 k-points, bands at 46 k-points) on 16 vCPUs, summing to 33 min.", "r²SCAN+rVV10+SOC single point with band energies, 2 runs (12 atoms, 30 k-points): 4.6 min (bands at 13 k-points) and 22 min (with a search for the band edges over many further k-points) on 16 vCPUs (Intel Xeon).", "Together these used 108 vCPU-hours."]}}